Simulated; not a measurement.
{"formula": "Na4HgAs2", "space_group": "R-3m", "property": "lattice thermal conductivity", "of": {"temperature_K": 600}, "method": {"name": "the phonons' Boltzmann equation with three-phonon, four-phonon and isotope scattering, and wave-like tunnelling between branches, on forces from r²SCAN+rVV10", "program": "The DFT code, phono3py 4.13 and FourPhonon 1.3, with our own scripts for the force constants", "known_error": "In our tests near 300 K, some in PBEsol, crystals that were too anharmonic for this method or had imaginary modes came out at 0.3 to 4 times the measured value."}, "notes": ["The crystal is taken as perfectly ordered, and any mixing of its elements on one kind of site, as in a solid solution, would usually lower the conductivity, and greatly if their masses differ widely.", "An element's sites are numbered in the order in which the structure lists them.", "Wavevectors q are in the reciprocal axes of the conventional cell.", "The values leave out spin–orbit coupling.", "The remaining notes are on the crystal's structure and ground state.", "Without spin–orbit coupling, a narrow gap in r²SCAN+rVV10 of a compound of Sb, Te, Hg or Tl can be too wide as well as too narrow."], "caution": "Some of these results are doubtful; see the notes after them.", "structure": {"cell": {"a": 5.057, "c": 26.174}, "sites": [["Na", "6c", 0, 0, 0.2073], ["Na", "6c", 0, 0, 0.4012], ["Hg", "3a", 0, 0, 0], ["As", "6c", 0, 0, 0.0947]], "relaxed_in": "r²SCAN+rVV10", "starting_structure": "a calculated one, made by putting other elements into a structure from the Materials Project or the Crystallography Open Database and relaxing it with the learned potential PET-OMat"}, "values": {"conductivity_W_per_m_K": null}, "ground_state": {"method": "r²SCAN+rVV10", "program": "dft", "energy_above_hull_meV_per_atom": 0, "magnetic_order": "none"}, "notes_on_the_results": {"notes": ["The conductivity isn't settled, since in displacements as large as thermal motion's at 600 K the cubic forces are 37.8% of the harmonic ones, and we trust force constants of the lattice at rest only up to 30%. Its phonons' widths are on average 7.7% of their frequencies. The fitted force constants give no imaginary phonon.", "The solution itself came to 0.92 W/(m K), as a mean over directions. That and the figures below may be far off, and count as no values. In our tests, crystals that were too anharmonic mostly came out at 0.4 to 0.9 times their measured conductivities, but CuI at 4 times. The force constants were fitted to the forces in 114 randomly displaced supercells, with Born charges found by perturbation theory with r²SCAN.", "By direction, the solution came to 0.95 W/(m K) in the plane of a and b, and 0.85 along c.", "The heat capacity is 1.49 MJ/(m³ K). In displacements as large as classical thermal motion's, the cubic forces are 38% of the harmonic ones. The strongest bonds set that figure, which says little of a loosely held atom. Over all the modes, most of which carry little heat, the phonons' widths are on average 7.7% of their frequencies. Four-phonon collisions make 23% of the scattering of those that carry the heat.", "Half of the heat is carried by phonons below 31 cm⁻¹, and nine tenths below 93, in a spectrum that reaches 259. Half is carried by free paths of over 9.8 nm, in modes that hold 1.2% of the heat capacity. Half is carried by phonons that are faster than 1.8 km/s, and half by those that live longer than 5.8 ps. These medians follow whichever modes still carry the heat, so more scattering can raise them.", "By frequency, in steps of 20 cm⁻¹ from zero, the shares of the heat are 26, 39, 12, 10, 4, 2 and 2%, with 5% above 140. By branch, counted from the lowest at each wavevector, the first 6 carry 25, 21, 21, 8, 7 and 4%, and the other 15 together 13%.", "These are the 8 modes with the largest shares of the heat on this mesh of 1,521 wavevectors, each with its number of equivalent wavevectors, its frequency, speed and lifetime, and their joint share: branch 3 at q = (1/13, 0, 0), ×6, 20 cm⁻¹, 3.0 km/s, 23 ps, 4.5%; branch 2 at q = (1/13, 0, 0), ×6, 12 cm⁻¹, 2.0 km/s, 39 ps, 3.4%; branch 3 at q = (0, 1/13, 1/3), ×6, 23 cm⁻¹, 3.0 km/s, 19 ps, 2.9%; branch 3 at q = (1/13, 0, 1/3), ×6, 21 cm⁻¹, 2.8 km/s, 17 ps, 2.3%; branch 3 at q = (0, 0, 1/3), ×2, 17 cm⁻¹, 3.9 km/s, 27 ps, 2.2%; branch 1 at q = (1/13, 1/13, 1/3), ×12, 19 cm⁻¹, 2.4 km/s, 13 ps, 2.2%; branch 2 at q = (0, 1/13, 1/3), ×6, 16 cm⁻¹, 2.5 km/s, 18 ps, 1.9%; branch 1 at q = (1/13, 0, 1/3), ×6, 14 cm⁻¹, 2.0 km/s, 26 ps, 1.8%. The modes nearest Γ also stand for the longer waves that the mesh misses, so their shares, and those of the lowest frequencies, depend on the mesh. The four-phonon rates are sampled at random, so the lifetime and share of a mode that is scattered mostly that way can be far off.", "It would be 27% higher without four-phonon scattering, the same with one isotope of each element, and 1% lower by relaxation times, which treat every collision as resisting the flow. Tunnelling between modes gives 17% of it, or 0.15 W/(m K), which is left out of the shares of the heat above. Our own correction for the longest sound waves, which phono3py's mesh samples poorly, gives 9% of the conductivity. In grains of 100 nm, whose walls scatter every phonon, it is 0.78 W/(m K), or 85% as much. That includes 0.15 W/(m K) of tunnelling, which was calculated again with the walls' scattering added to the modes' widths. Of the heat in those grains, tunnelling aside, half is carried below 35 cm⁻¹ and nine tenths below 107, and the lowest three branches carry 62%. With tunnelling, the conductivity within such a grain is 0.81 W/(m K) along a, 0.81 along b and 0.72 along c. Tunnelling isn't calculated again for the mean values without four-phonon scattering and with one isotope of each element, but is held at 0.15 W/(m K).", "By the fitted force constants, the lowest optical mode at Γ is 33 cm⁻¹, moving the atoms mostly perpendicular to c, with 71% of its kinetic energy on As and 29% on Na (15% on Na2 and 14% on Na1); and the lowest mode of the waves that double the cell, at q = (0, 0, 3/2), is 18 cm⁻¹, moving the atoms mostly perpendicular to c, with 67% of its kinetic energy on As and 33% on Na (18% on Na1 and 15% on Na2). Under 40 cm⁻¹ the fit can be off by tens of cm⁻¹, and can hide a weak instability. A mode can be low because its atoms are heavy, so these shares needn't show which atom is held most loosely.", "At 600 K its phonons are strongly damped. Heat then also shifts their frequencies, which is left out, and can change the value by a third or more.", "A separate calculation of its harmonic spectrum, by frozen waves, found no imaginary mode at its own wavevectors."]}, "run_times": {"this_property": ["Drawing of randomly displaced supercells: 2 s on 4 vCPUs (Intel Xeon).", "r²SCAN+rVV10 single point, 74 runs: from 4 s (21 atoms, 16 k-points) to 36 s (35 atoms, 18 k-points) on 16 vCPUs, summing to 15 min.", "r²SCAN+rVV10 single point, 44 runs: from 12 s (21 atoms, 2×2×2 k-mesh) to 33 s (28 atoms, 8 k-points) on 4 vCPUs (Intel Xeon), summing to 17 min.", "r²SCAN DFPT permittivity and Born charges with their ground state (7 atoms, 108 k-points, further k-points of its own for the field's response): 31 s on 16 vCPUs (Intel Xeon).", "phono3py and FourPhonon, phonon Boltzmann transport with three-phonon scattering and randomly sampled four-phonon processes, after a fit of force constants to given forces (7 atoms, 1,521 three-phonon q-points): 4.0 min on 16 vCPUs (AMD EPYC).", "Together these used 6.2 vCPU-hours."]}}